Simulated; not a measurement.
{"formula": "Sc2Pd2Ga3Ge", "space_group": "Cm", "property": "optical response and colour of a metal", "method": {"name": "r²SCAN", "program": "dft", "known_error": "In our tests on 21 metals, its reflectance near 633 nm missed the measured one by 4 percentage points in the median, but by 19 to 28 in copper, TiN and AuAl₂, and in an earlier test by 38 in VN."}, "notes": ["The spectrum is that of independent particles, without local fields or spin–orbit coupling. The free electrons' damping isn't calculated, but taken as 0.1 eV. The transitions between bands are smeared by 0.1 eV, and their lifetimes, which would smooth peaks and dips, are left out.", "A reflectance is a flat surface's at normal incidence, and the colour is that of its mirror reflection in daylight. They and ε are means over polarisations. The film is free-standing and has that mean ε, and the sunlight is AM1.5G. The sphere is far smaller than the wavelength, and a value for a range is a mean over photon energy.", "The lowest plasmon is taken as the first energy at which ε₁ rises through zero with an ε₂ under 2, or under 5 if that zero is sharp. The strongest peak of energy loss can lie far higher. Over 8 eV ε₁ often grazes zero, so the plasmon can be many eV wide, and another zero could have counted. Its energy hasn't been tested against measurement."], "values": {"unscreened_plasma_energy_of_free_electrons_eV": 3.47, "least_unscreened_plasma_energy_over_polarisations_eV": 2.5, "polarisation_of_plasmon_and_onset": "in the direction in which the crystal conducts best", "lowest_plasmon_eV": 14.09, "interband_onset_eV": null, "reflectance_percent": {"450 nm": 51, "550 nm": 53, "633 nm": 54, "650 nm": 54}, "permittivity_at_633_nm": {"ε1": 2.0, "ε2": 22}, "interband_ε2": {"0.5 eV": 45, "0.75 eV": 30, "1 eV": 32, "1.25 eV": 31, "1.5 eV": 28, "2 eV": 22, "3 eV": 13, "5 eV": 9.5}, "colour_CIELAB": {"L*": 78, "a*": 1, "b*": 2, "C*": 2}, "sunlight_absorbed_by_an_opaque_piece_percent": 45, "daylight_through_a_10_nm_film_percent": 23, "width_of_hyperbolic_range_eV": 0.0, "absorption_of_a_small_sphere_in_water_um2_per_um3": {"400 to 700 nm": 14, "700 to 1350 nm": 4.9}, "mean_interband_ε2_from_800_to_2500_nm": 32}, "structure": {"cell": {"a": 9.851, "b": 4.255, "c": 6.392, "beta": 90.39}, "sites": [["Sc", "2a", 0, 0, 0], ["Sc", "2a", 0.1667, 0, 0.501], ["Pd", "2a", 0.2856, 0, 0.9982], ["Pd", "2a", 0.8812, 0, 0.5068], ["Ga", "2a", 0.458, 0, 0.2989], ["Ga", "2a", 0.7088, 0, 0.802], ["Ga", "2a", 0.7119, 0, 0.2044], ["Ge", "2a", 0.4599, 0, 0.7054]], "relaxed_in": "r²SCAN", "starting_structure": "a calculated one from the Open Quantum Materials Database"}, "ground_state": {"method": "r²SCAN", "program": "dft", "energy_above_hull_meV_per_atom": 15, "magnetic_order": "none"}, "notes_on_the_results": {"notes": ["The free electrons' plasma energy is 3.47 eV (3.9 along a, 3.8 along b and 2.5 along c). The plasmon is given for light polarised in the direction in which the crystal conducts best. That polarisation's ε₁ first rises through zero at 0.77 eV, but with an ε₂ of 24 that is too damped to count as a plasmon. The lowest zero that is sharp, or has little loss, is the plasmon at 14.09 eV.", "For light polarised in the direction in which the crystal conducts best, the ε₂ of the transitions between bands is already over 1 at 0.3 eV, the lowest energy that is looked at, so no onset is given. A clear window, in which it stays under 1 just above the plasmon, is looked for only where the plasmon lies under 5 eV.", "At 633 nm, by axis, ε is −2.6 + 26i at 8° from a, 0.74 + 23i nearly perpendicular to the ab plane and 7.8 + 18i along b. Depending on the polarisation, the reflectance runs from 47 to 59%, a contrast of 13 points by the unrounded values.", "The absorption of a small sphere of it in water has no strong, clear peak between 0.5 and 5 eV, but rises to 54 μm² per μm³ by 5 eV. The sphere's plasmon needs ε₁ near −3.5 and a small ε₂.", "From 1.56 eV to 4.09 eV, ε₁ is negative for one polarisation and positive for another, and that is the widest of several such stretches. But to count as hyperbolic it has to be larger in size than ε₂ in both, and no such range is 0.05 eV wide. Within that stretch it comes nearest at 3.12 eV, where ε is −3.0 + 9.9i along a and 3.9 + 13i along b."]}, "run_times": {"this_property": ["r²SCAN single point with independent-particle optics (8 atoms, 480 k-points, 240-point k-mesh for the optics, 117 bands, k·p interpolation between the k-points): 1.7 min on 4 vCPUs (AMD EPYC)."]}}